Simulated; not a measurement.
{"formula": "TaMn2Ga5", "space_group": "I4/mmm", "property": "optical response and colour of a metal", "method": {"name": "r²SCAN", "program": "dft", "known_error": "In our tests on 21 metals, its reflectance near 633 nm missed the measured one by 4 percentage points in the median, but by 19 to 28 in copper, TiN and AuAl₂, and in an earlier test by 38 in VN."}, "notes": ["The spectrum is that of independent particles, without local fields or spin–orbit coupling. The free electrons' damping isn't calculated, but taken as 0.1 eV. The transitions between bands are smeared by 0.1 eV, and their lifetimes, which would smooth peaks and dips, are left out.", "A reflectance is a flat surface's at normal incidence, and the colour is that of its mirror reflection in daylight. They and ε are means over polarisations. The film is free-standing and has that mean ε, and the sunlight is AM1.5G. The sphere is far smaller than the wavelength, and a value for a range is a mean over photon energy.", "These are the figures of the magnetic order that is given, and can change much with that order. The plasma energy and colour can be far off if the moments are false.", "The lowest plasmon is taken as the first energy at which ε₁ rises through zero with an ε₂ under 2, or under 5 if that zero is sharp. The strongest peak of energy loss can lie far higher. Over 8 eV ε₁ often grazes zero, so the plasmon can be many eV wide, and another zero could have counted. Its energy hasn't been tested against measurement.", "The remaining notes are on the crystal's structure and ground state.", "r²SCAN can give a metal moments that are too large, or that the real one lacks, and can choose the wrong order."], "structure": {"cell": {"a": 3.851, "c": 15.859}, "sites": [["Ta", "2a", 0, 0, 0], ["Mn", "4e", 0, 0, 0.2461], ["Ga", "2b", 0, 0, 0.5], ["Ga", "8g", 0, 0.5, 0.1353]], "relaxed_in": "r²SCAN", "starting_structure": "a calculated one from the Alexandria database"}, "values": {"unscreened_plasma_energy_of_free_electrons_eV": 3.83, "least_unscreened_plasma_energy_over_polarisations_eV": 3.4, "polarisation_of_plasmon_and_onset": "across c", "lowest_plasmon_eV": 16.2, "interband_onset_eV": null, "reflectance_percent": {"450 nm": 52, "550 nm": 53, "633 nm": 58, "650 nm": 58}, "permittivity_at_633_nm": {"ε1": 1.5, "ε2": 28}, "interband_ε2": {"0.5 eV": 40, "0.75 eV": 41, "1 eV": 33, "1.25 eV": 27, "1.5 eV": 27, "2 eV": 26, "3 eV": 18, "5 eV": 15}, "colour_CIELAB": {"L*": 78, "a*": 2, "b*": 2, "C*": 3}, "sunlight_absorbed_by_an_opaque_piece_percent": 44, "daylight_through_a_10_nm_film_percent": 19, "width_of_hyperbolic_range_eV": 0.0, "absorption_of_a_small_sphere_in_water_um2_per_um3": {"400 to 700 nm": 11, "700 to 1350 nm": 4.2}, "mean_interband_ε2_from_800_to_2500_nm": 33}, "ground_state": {"method": "r²SCAN", "program": "dft", "energy_above_hull_meV_per_atom": 62, "magnetic_order": "ferromagnetic"}, "notes_on_the_results": {"notes": ["The free electrons' plasma energy is 3.83 eV (4.0 across c and 3.4 along c). The plasmon is given for light polarised across c, where the crystal conducts best. That polarisation's ε₁ first rises through zero at 0.85 eV, but with an ε₂ of 38 that is too damped to count as a plasmon. The lowest zero that is sharp, or has little loss, is the plasmon at 16.20 eV.", "Up to 8 eV, the mean ε₂ of the transitions between bands has a local peak of 44 at 0.6 eV. For light polarised across c, the ε₂ of the transitions between bands is already over 1 at 0.3 eV, the lowest energy that is looked at, so no onset is given. A clear window, in which it stays under 1 just above the plasmon, is looked for only where the plasmon lies under 5 eV.", "At 633 nm, by axis, ε is 2.6 + 23i across c and −0.66 + 38i along c. Depending on the polarisation, it reflects 54% across c and 64% along c, a contrast of 9 points by the unrounded values.", "The absorption of a small sphere of it in water has no strong, clear peak between 0.5 and 5 eV, but rises to 37 μm² per μm³ by 5 eV. The sphere's plasmon needs ε₁ near −3.5 and a small ε₂.", "From 3.28 eV to 4.70 eV, ε₁ is negative for one polarisation and positive for another, and that is the widest of several such stretches. But to count as hyperbolic it has to be larger in size than ε₂ in both, and no such range is 0.05 eV wide. Within that stretch it comes nearest at 4.24 eV, where ε is 2.7 + 16i across c and −2.7 + 15i along c."]}, "run_times": {"this_property": ["r²SCAN single point with independent-particle optics (8 atoms, 784 k-points, 392-point k-mesh for the optics, 110 bands, k·p interpolation between the k-points, spin-polarised): 2.0 min on 4 vCPUs (AMD EPYC)."]}}